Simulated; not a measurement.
{"formula": "Bi2FeGaO6", "space_group": "P2_1/c", "property": "altermagnetism and spin splitting", "method": {"name": "r²SCAN+U (U = 2.5 eV on Fe)", "program": "dft", "known_error": "Its classing of a given order agreed with a second analysis for all 137 antiferromagnets in our tests, so it is as sure as the calculated order and structure."}, "notes": ["The values leave out spin–orbit coupling.", "The remaining notes are on the crystal's structure and ground state.", "In our tests on oxides, the gap in r²SCAN with a U missed measured ones by 0.5 eV on average, and was about as often too wide as too narrow.", "With spin–orbit coupling a gap in r²SCAN+U is usually too narrow, so it needn't be nearer the real one than the gap without.", "r²SCAN+U can choose the wrong magnetic order, or give one to a crystal that really has none."], "caution": "Some of these results are doubtful; see the notes after them.", "values": {"is_altermagnet": false, "largest_spin_moment_within_a_sphere_μB": 4.0, "best_other_order_less_best_altermagnet_meV_per_magnetic_atom": -0.5}, "structure": {"cell": {"a": 5.424, "b": 5.626, "c": 9.482, "beta": 124.83}, "sites": [["Bi", "4e", 0.2418, 0.0481, 0.7495], ["Fe", "2a", 0, 0, 0], ["Ga", "2d", 0.5, 0, 0.5], ["O", "4e", 0.1551, 0.1979, 0.4562], ["O", "4e", 0.2612, 0.7032, 0.4554], ["O", "4e", 0.3451, 0.0259, 0.2526]], "relaxed_in": "r²SCAN+U (U = 2.5 eV on Fe)", "starting_structure": "a calculated one from the Alexandria database"}, "ground_state": {"method": "r²SCAN+U", "program": "dft", "energy_above_hull_meV_per_atom": 57, "magnetic_order": "antiferromagnetic"}, "notes_on_the_results": {"notes": ["In the calculated order, spins are opposed in all of the Fe–Fe pairs at 5.42 Å and in half at 5.51 Å. The real crystal's pattern can be another.", "It isn't an altermagnet, since a translation takes one spin's atoms to the other's, which makes the two spins' bands the same at every k-point. Of the orders that were searched, the best altermagnet lies within 0.5 meV per Fe of it, which is too close to rank. That compares the best order of each sort on the structure and k-points of the search's rougher runs, and so leaves out what each gains by relaxing. The two oppose about the same shares of the near pairs of spins, so a list of orders by those shares may show them as one.", "The remaining notes are on the crystal's structure and ground state.", "Another structure of this formula, one from the Materials Project in space group P1, lies 35 meV per atom below the crystal.", "The ground state's band edges weren't searched for again with spin–orbit coupling, so its gap with that may be too wide."]}}